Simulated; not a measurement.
{"defect": "Al in place of Hf", "place": "5.9 Å from the electrode's outer plane at interface 1, in the monoclinic HfO₂", "stack": "monoclinic HfO₂(010) between TiN(001) electrodes with 3.7 more O per nm²", "series": ["Al in place of the oxide's cation, in a stack of monoclinic HfO₂(010) between TiN(001) electrodes with 3.7 more O per nm², by its depth"], "model": "The clean cell has 296 atoms and an area of 107 Å², with sides of 10.6 and 10.7 Å. It repeats the electrode and the oxide with no vacuum, so it's a shorted capacitor with two interfaces, whose outer planes of metal are 21.8 Å apart. The electrode is 5 atomic planes of rock-salt TiN(001). It's strained by +2.5% and −3.0% in the plane, to fit the oxide, which has r²SCAN's lattice. The oxide has 4 O atoms beyond its formula for each interface. From interface 1 to 2, its planes of 8 cations have 12, 16, 16, 16, 16, 16, 16 and 12 O atoms before, between and after them. The learned potential PET-MAD annealed its faces from 2200 K, with springs that kept the electrode whole and the layers from mixing. r²SCAN took the lowest of 3 such stacks, tried 14 local disturbances on it (none of the last round lowered it by over 0.06 eV), and relaxed its atoms and period. It is one model, and a real interface has many structures. ", "method": "Plane-wave PAW DFT, with waves that fade out about a cutoff of 510 eV and end at 561, a shifted 2×2×1 k-mesh and 0.2 eV of Gaussian smearing, extrapolated to none. The meta-GGA r²SCAN and the screened hybrid HSE06 each relaxed all the atoms, and the meta-GGA LAK is a single point on r²SCAN's structures. Each functional's last run had a search for lower electronic states, and a free spin unless a note says otherwise. A hybrid gives the oxide the widest gap of these, and is the least suited to the metal. The learned potential PET-MAD relaxed 14 starts at this site. r²SCAN relaxed 3 of the resulting forms, and then the lowest with its ions moved as for a higher and a lower charge. HSE06 began from r²SCAN's lowest, from any near rival of another charge, and with those moves if a level lay near the Fermi level. Before r²SCAN's lowest form was chosen, another learned potential relaxed 64 distortions of the best so far, which gave no new form to try. The lattice is the clean stack's. Every formation energy includes r²SCAN's step to a 4×4×1 mesh, which is −0.01 eV. The oxide's band edges are its bulk's in the same functional, lined up by the potential at its inner atoms. The cell is neutral, so any charge on the defect comes from the electrodes, whose Fermi level sets it. Every value is for this cell's 9.4 × 10¹³ defects per cm², with no correction to a lone defect. Inside the oxide that density favours smaller charges, lowers a positive defect's levels and raises a negative one's. No value has vibrations or temperature.", "known_errors": "Against 10 measured barriers for electrons, in stacks with stoichiometric interfaces, HSE06 was 1.34 eV off on average (42% of their size), mostly too low. That failed our check, as it did no better between like cases than predicting no change. Against 8 measured barriers for electrons, in stacks with oxidised interfaces, HSE06 was 0.80 eV off on average (25% of their size), mostly too low. That failed our check, as it did no better between like cases than predicting no change. A defect's shift of the barrier had the measured sign in 9 of 9 cases in HSE06, as a median over sites, though 7 of those medians were under 0.1 eV. No formation energy or size of a shift was checked. Where this model's barriers differ from a real gate's, a defect inside the oxide can take another charge there, and its energy differs by about its charge times that. In r²SCAN, doubling the cell's area (at one k-point) lowered the formation energies of charged defects inside the oxide by 0.07 to 0.21 eV in HfO₂ (four cases, averaging 3.5% of their mean size) and by 0.4 to 0.5 eV in SiO₂ (three, 23%). It moved two in amorphous Al₂O₃ by −0.1 and +0.7 eV, the second of which had rebuilt the small cell's glass, and two at an interface by up to 0.06 eV. A harder search, from other random starts, agreed within 0.02 eV in 22 of 23 sampled cases, and lowered one O vacancy in a glass by 1.4 eV (23%). Both used only PET-MAD. Further starts from another learned potential lowered 5 of 50 cases by over 0.1 eV, by a median of 0.4 eV (19%) and up to 4.8, and the method says whether this case had those. No search annealed, so a lower form can still be missed, above all in a glass.", "conventions": "A formation energy exchanges atoms with fcc Al and hcp Hf. A solid element has its r²SCAN structure and no spin, and a hybrid's energy for a metal is a doubtful zero. Edges and peaks count from the Fermi level, and the near atoms' places from the defect, with z rising through the oxide from interface 1 to 2. The barrier runs from the Fermi level to the oxide's conduction edge, and HSE06's is for its own relaxed stack. The bands' shift fades towards a far electrode because the two are shorted. A peak is one in the density of Kohn–Sham states on the oxide's atoms near the defect, between −5 and +2.8 eV, and isn't a charge transition level. An orbital of both spins that lay wholly on those atoms would count as two states. The defect's charge state counts from the clean site, and is inferred from the count of electrons, the spin and the electrode's gain of Bader electrons, where those agree. Other charge states are given if they were found within 0.7 eV in r²SCAN, or 0.35 in HSE06. The electrode's gain is a tenth to four fifths of the charge, since the oxide's polarisation offsets part of it, and its outer layer can take part.", "the_site_in_the_clean_stack_in_r²SCAN": [{"atom": "Hf157", "bonds_angstrom": ["O 2.02", "O 2.07", "O 2.09", "O 2.11", "O 2.13", "O 2.23", "O 2.28"], "bader_charge": 2.71}], "formation_energy_eV": {"HSE06": 2.03, "LAK": 1.98, "r²SCAN": 2.12}, "inferred_charge_state": {"HSE06": "−1", "LAK": "−1", "r²SCAN": "−1"}, "electron_barrier_of_the_clean_interface_eV": {"HSE06": 1.87, "LAK": 1.81, "r²SCAN": 1.71}, "agreement_of_the_functionals": {"formation_energy": "the same sign in all, with a spread of 0.14 eV, or 7% of its mean size"}, "relaxed_structure": {"HSE06": {"bonds_angstrom": {"Al297": {"O145": 1.9, "O161": 1.9, "O173": 1.92, "O149": 1.93, "O171": 2.0, "O141": 2.1}}, "largest_move_of_a_host_atom_angstrom": {"within 5 Å": 0.41, "beyond": 0.11}, "near_atoms_angstrom": {"Al297": [0.0, 0.0, 0.0], "O145": [1.24, 1.04, -0.99], "O161": [-1.45, -0.99, 0.74], "O173": [1.12, -0.8, 1.34], "O149": [-0.1, -1.4, -1.32], "O171": [-0.9, 1.44, 1.06], "O141": [-1.25, 0.87, -1.44], "O167": [1.86, 1.77, 1.36], "Hf153": [-1.59, -2.7, -0.4], "Hf135": [0.22, 2.16, -2.33], "Hf178": [-2.37, 0.12, 2.14], "Hf130": [-1.6, -0.54, -2.96], "Hf156": [-2.38, 2.4, -0.39], "Hf183": [0.28, 2.38, 2.57], "Hf177": [2.85, 0.18, 2.14], "O138": [-2.73, -1.64, -1.68], "O137": [2.67, -1.51, -1.92]}}, "r²SCAN": {"bonds_angstrom": {"Al297": {"O145": 1.9, "O161": 1.9, "O173": 1.92, "O149": 1.92, "O171": 2.0, "O141": 2.08}}, "largest_move_of_a_host_atom_angstrom": {"within 5 Å": 0.41, "beyond": 0.12}}}, "electrons": {"HSE06": {"oxide_edges_nearest_the_defect_in_the_clean_stack_eV": {"valence": -3.81, "conduction": 1.87}, "those_edges_as_the_layer_of_defects_shifts_them_eV": {"valence": -3.56, "conduction": 2.12}, "peaks_that_it_adds_in_that_gap": "none found", "bader_electrons_gained_by_the_electrode": -0.44, "bader_charges": {"Al297": 2.59, "O145": -1.44, "O161": -1.44, "O173": -1.47, "O149": -1.47, "O171": -1.48, "O141": -1.43}, "their_changes_from_the_clean_stack": {"O145": -0.1, "O161": -0.08, "O173": -0.1, "O149": -0.07, "O171": -0.08, "O141": -0.03}, "spin_on_the_near_atoms_muB": 0.0, "shift_of_the_oxide's_bands_eV_by_distance_from_that_interface": {"5 Å": 0.18, "9 Å": 0.25, "12 Å": 0.22, "15 Å": 0.15, "18 Å": 0.07}}, "LAK": {"oxide_edges_nearest_the_defect_in_the_clean_stack_eV": {"valence": -2.99, "conduction": 1.81}, "those_edges_as_the_layer_of_defects_shifts_them_eV": {"valence": -2.79, "conduction": 2.02}, "peaks_that_it_adds_in_that_gap": "none found", "bader_electrons_gained_by_the_electrode": -0.45, "bader_charges": {"Al297": 2.6, "O145": -1.44, "O161": -1.44, "O173": -1.48, "O149": -1.48, "O171": -1.49, "O141": -1.43}, "their_changes_from_the_clean_stack": {"O145": -0.1, "O161": -0.08, "O173": -0.1, "O149": -0.07, "O171": -0.08, "O141": -0.03}, "spin_on_the_near_atoms_muB": 0.0, "shift_of_the_oxide's_bands_eV_by_distance_from_that_interface": {"5 Å": 0.14, "9 Å": 0.21, "12 Å": 0.18, "15 Å": 0.1, "18 Å": 0.03}}, "r²SCAN": {"oxide_edges_nearest_the_defect_in_the_clean_stack_eV": {"valence": -2.87, "conduction": 1.71}, "those_edges_as_the_layer_of_defects_shifts_them_eV": {"valence": -2.68, "conduction": 1.9}, "peaks_that_it_adds_in_that_gap": "none found", "bader_electrons_gained_by_the_electrode": -0.43, "bader_charges": {"Al297": 2.6, "O145": -1.42, "O161": -1.42, "O173": -1.46, "O149": -1.46, "O171": -1.47, "O141": -1.41}, "their_changes_from_the_clean_stack": {"O145": -0.11, "O161": -0.08, "O173": -0.11, "O149": -0.08, "O171": -0.08, "O141": -0.04}, "spin_on_the_near_atoms_muB": 0.0, "shift_of_the_oxide's_bands_eV_by_distance_from_that_interface": {"5 Å": 0.14, "9 Å": 0.2, "12 Å": 0.17, "15 Å": 0.1, "18 Å": 0.03}}}, "run_times": ["search of the defect's forms with the learned potential PET-MAD (296 atoms): 194 s on 16 vCPUs (AMD EPYC).", "relaxation with r²SCAN (296 atoms): 136 s on 16 vCPUs (AMD EPYC).", "single point with r²SCAN, 2 runs (296 atoms): 256 to 672 s each on 32 vCPUs (AMD EPYC).", "relaxation with r²SCAN, 5 runs (296 atoms): 498 to 1,311 s each on 32 vCPUs (AMD EPYC, AMD EPYC 9755, Intel Xeon).", "relaxations with a learned potential, and not DFT (296 atoms): 14 s on one shared H100.", "single point with r²SCAN, 2 runs (296 atoms): 25 to 54 s each on one H100.", "single point with HSE06, 2 runs (296 atoms): 221 to 241 s each on one H100.", "relaxation with HSE06, 2 runs (296 atoms): 43 to 57 s each on one H100.", "single point with HSE06 (296 atoms): 195 s on one H200.", "single point with LAK (296 atoms): 731 s on 32 vCPUs (AMD EPYC).", "single point with LAK (296 atoms): 57 s on one H100."]}